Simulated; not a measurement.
{"formula": "Ca2MgZn4Al3", "space_group": "P-4m2", "property": "orbital make-up of the electronic states", "method": {"name": "r²SCAN, with Löwdin's projections of the states", "program": "our DFT code", "known_error": "In our tests on 61 crystals, our DFT code and VASP agreed within 0.05 eV on a centre and 1 point on a share nine times in ten, but another choice of orbitals often changes a share by 10 to 60% of itself, and typically moves a centre by 0.1 eV, or by 0.3 for an early metal's d and 0.7 for a metal's p."}, "notes": ["Our DFT code projects the states on free atoms' orbitals, made orthogonal by Löwdin's method, and our own script averages over energy, so counts and shares are approximate.", "A shell's centre is the mean energy of the middle 80% of its filled states, over all its element's atoms, and its marks are the means around their 10% and 90% points. Its count includes its share of the bonds, so a formally empty shell has one too.", "In our tests against measurement (in arXiv:1505.05245 and arXiv:2007.11150), r²SCAN put the d states of Zn and Cd 1.6 to 3.2 eV too high.", "Energies are from the Fermi level, and states are counted down to −17 eV. A shell may have gaps between its marks, so its centre is a mean and needn't be a level. Weight in a distant band can pull a mark far out, and the centre too.", "Densities of states are of both spins, and are converged to about 5%, except beside narrow peaks and in dips. Those at the Fermi level are averaged over about 0.1 eV, so beside a steep edge they take in its tail.", "The rest of the states lies in shells that aren't named, such as most elements' outer s, or in no orbital, as between the atoms. Most metals' empty p shells aren't projected on, so their neighbours' counts and shares take in part of that weight.", "The empty d shell of Ca is projected on for the shares, and not for the counts.", "The d shell of Ca is wide enough to take in part of the neighbours' states, so its weight at the Fermi level can be too high."], "structure": {"cell": {"a": 4.27, "c": 10.996}, "sites": [["Ca", "2g", 0, 0.5, 0.2592], ["Mg", "1a", 0, 0, 0], ["Zn", "1c", 0.5, 0.5, 0.5], ["Zn", "1d", 0, 0, 0.5], ["Zn", "2g", 0, 0.5, 0.8569], ["Al", "1b", 0.5, 0.5, 0], ["Al", "2g", 0, 0.5, 0.6304]], "relaxed_in": "r²SCAN", "starting_structure": "a calculated one from the Alexandria database"}, "values": {"filled_shells": {"Zn 3d": {"electrons_per_atom": 10.0, "centre_eV": -7.48, "lower_mark_eV": -7.8, "upper_mark_eV": -7.3}, "Al 3p": {"electrons_per_atom": 3.4, "centre_eV": -2.33, "lower_mark_eV": -6.1, "upper_mark_eV": -0.4}}, "states_at_the_fermi_level_per_eV_per_atom": 0.4, "mean_states_per_eV_per_atom_in_ranges_from_the_fermi_level": {"−1.5 to 0 eV": 0.46, "−0.3 to 0 eV": 0.45, "0 to 0.3 eV": 0.38, "0 to 1.5 eV": 0.28}, "shares_at_the_fermi_level_percent": {"Al 3p": 45, "Ca 3d": 24, "Zn 3d": 1, "the rest": 30}, "states_at_the_fermi_level_per_eV_per_atom_of_its_element": {"Ca 3d": 0.49, "Zn 3d": 0.012, "Al 3p": 0.61}}, "ground_state": {"method": "r²SCAN", "program": "our DFT code", "energy_above_hull_meV_per_atom": 53, "magnetic_order": "none"}, "notes_on_the_results": {"notes": ["Within 1.5 eV of the Fermi level the density of states, per eV and atom and averaged over about 0.1 eV, is highest (0.52) at −0.35 eV. It stays above half of that from −2.63 to +0.93 eV, which reaches beyond those 1.5 eV. Within 1.5 eV of the Fermi level it is lowest (0.17) at +1.10 eV."]}, "run_times": {"this_property": ["Our DFT code, r²SCAN single point with density of states, 2 runs (10 atoms, 256 k-points, 1,350-point k-mesh for the density of states): 14 to 18 s each on 16 vCPUs (AMD EPYC).", "Of these, the runs added for the analysis of the shells (methods run: r²SCAN) used 4.8 vCPU-minutes.", "Of these, the runs added for the analysis of the Fermi level (methods run: r²SCAN) used 3.7 vCPU-minutes.", "A calculation may also rest on runs that weren't added for it."]}}